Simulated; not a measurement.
{"material": "P2₁/c XeF₃(010) on C2/m Al₂O₃(100)", "family": "junctions of semiconductors and insulators", "design": {"substrate": "Al2O3 C2/m", "film": "XeF3", "fit": 1}, "method": "One abrupt interface between two stoichiometric slabs in vacuum, at 0 K, with the film strained to the substrate. Indices are on the axes of each space group's standard setting. Each crystal was relaxed beforehand in r²SCAN+rVV10 in VASP. The learned potential PET-MAD ranked its faces and endings, and with D3 chose the arrangement, and but for magnetic metals and some other magnets set the film's thinning and inner displacements and each slab's far face, which DFT holds as they are. r²SCAN+rVV10 in our DFT code (PAW, 480 eV, dipole correction) relaxed up to 6 Å on each side of the interface, and the same atoms of each slab alone, for up to three pairs of endings. The values are those of the pair with the highest work of separation less the cost of its two cuts, which is the potential's less what the bare slabs gain in DFT. Band edges are those of the unstrained bulk crystals in HSE06, plus any spin–orbit shift from r²SCAN in VASP, lined up by the atoms' potentials in each slab's middle, and followed to the interface along any field there.", "check_against_measurements": {"summary": "The valence offsets were compared with published measurements on 103 pairs, whatever face was measured, and the conduction offsets on 40, many of them derived from measured gaps. They were 0.91 and 0.93 eV off (root mean square). Half of the valence offsets were within 0.38 eV, but 19 missed by over 1 eV, and the worst by 3.9 eV. Sorted afterwards, those with a face that is said to be made neutral by a partly filled plane, or with a warning of a field, did no better than predicting no change, and those with a gap of over 6 eV were about 1.2 eV off. The work and the dipole are unchecked. About a fifth of the library was added after this comparison: most of its magnets, ordered alloys and semimetals, every crystal of over 24 atoms, and those with Pr, Nd or a noble gas.", "properties": {"valence offset": {"bar": "missed, with a mean error in a change of 0.92 eV, against a bar of 0.35 and 1.76 for predicting no change", "least_change_taken_as_resolved": "0.95 eV"}, "conduction offset": {"bar": "missed, with a mean error in a change of 0.70 eV, against a bar of 0.35 and 1.42 for predicting no change", "least_change_taken_as_resolved": "0.95 eV"}}}, "known_limit": "Our DFT code often warns that a k-mesh, which is shifted off Γ, lacks the crystal's symmetry. For 107 bulk crystals with that warning, the HSE06 gaps were within 0.1 eV of VASP's. Its effect on the slabs is untested.", "warnings": ["Nothing tests how far the two crystals would react in time, or whether this interface could be grown. Other faces, endings or oxygen contents can give very different values."], "caution": "Some of these results are doubtful; see the notes after them.", "substrate": {"formula": "Al2O3", "space_group": "C2/m", "lattice_lengths_A": [11.754, 2.903, 5.61], "face": "(100)", "cells_in_the_ending": 1, "outer_planes_before_relaxing": "AlO₂, Al at 0.9 Å, O₂ at 2.0 Å", "on_the_relaxed_bare_face": "each element's outermost atom lies at a depth of 0.0 Å for O and 0.3 Å for Al", "hse06_gap_eV": 6.64, "r2scan_rvv10_gap_without_spin_orbit_coupling_eV": 5.57, "spin_orbit_coupling_included": false, "bare_ionisation_energy_eV": 7.94, "bare_electron_affinity_eV": 1.3}, "film": {"formula": "XeF3", "space_group": "P2_1/c", "lattice_lengths_A": [6.26, 7.213, 6.157], "face": "(010)", "cells_in_the_ending": 1, "outer_planes_before_relaxing": "F, F₂ at 0.7 Å, Xe₂ at 1.4 Å, F₂ at 2.1 Å", "on_the_relaxed_bare_face": "each element's outermost atom lies at a depth of 0.0 Å for F and 1.3 Å for Xe", "note": "The lattice lengths are the unstrained crystal's, and the bare levels the strained film's.", "hse06_gap_eV": 4.23, "r2scan_rvv10_gap_without_spin_orbit_coupling_eV": 3.42, "spin_orbit_coupling_included": true, "bare_ionisation_energy_eV": 8.94, "bare_electron_affinity_eV": 4.71}, "fit": "2 cells of XeF₃(010) on 5 of Al₂O₃(100), with [001] along [011], in 81.4 Å² and 280 atoms; the film is strained by +3.5% and +2.1% in the plane and −2.6% along its normal", "values": {"valence_offset_eV": -1.59, "conduction_offset_eV": -3.99, "work_of_separation_J_per_m2": 0.39, "shortest_distance_across_A": 1.98, "interface_dipole_eV": -0.58, "alignment": "staggered (type II), with the lower conduction edge in XeF₃ and the higher valence edge in Al₂O₃"}, "standard_errors": {}, "definitions": {"valence_offset_eV": "The film's valence edge less the substrate's.", "conduction_offset_eV": "The film's conduction edge less the substrate's.", "work_of_separation_J_per_m2": "The energy to part the interface into two relaxed slabs, with the film still strained.", "shortest_distance_across_A": "The shortest distance between an atom of the substrate and one of the film.", "interface_dipole_eV": "How far joining raises the film's levels against the substrate's, from where a common vacuum level puts them."}, "search": ["the learned potential PET-MAD, with D3's dispersion, relaxed 32 placings, and has a work of separation of 0.55 J/m² for this one", "Al₂O₃ ends, before relaxing and in one cell of its face, in AlO₂, Al at 0.9 Å, O₂ at 2.0 Å", "XeF₃ ends, before relaxing and in one cell of its face, in F, F₂ at 0.7 Å, Xe₂ at 1.4 Å, F₂ at 2.1 Å"], "other_endings": [], "bonding": "shortest distance across 1.98 Å (F–Al, the film's atom first); contacts within 1.17 times their covalent radii and 0.7 Å of both atoms' shortest: F–Al 1.2 per nm² at 1.98 Å", "structure": {"cell_A": [[2.903, 5.61, 0.0], [-11.611, 5.61, 0.0], [0.0, 0.0, 53.76]], "symbols": "O O Al Al O O Al Al O O O O Al Al O O Al Al O O O O Al Al O O Al Al O O O O Al Al O O Al Al O O O O Al Al O O Al Al O O O O Al Al O O Al Al O O O O Al Al O O Al Al O O O O Al Al O O Al Al O O O O Al Al O O Al Al O O O O Al Al O O Al Al O O O O Al Al O O Al Al O O O O Al Al O O Al Al O O O O Al Al O O Al Al O O O O Al Al O O Al Al O O O O Al Al O O Al Al O O O O Al Al O O Al Al O O O O Al Al O O Al Al O O O O Al Al O O Al Al O O O O Al Al O O Al Al O O O O Al Al O O Al Al O O F F F Xe Xe F F F F F F Xe Xe F F F F F F Xe Xe F F F F F F Xe Xe F F F F F F Xe Xe F F F F F F Xe Xe F F F F F F Xe Xe F F F F F F Xe Xe F F F F F F Xe Xe F F F F F F Xe Xe F F F", "substrate_atoms": 200, "positions_from_the_learned_potential_A": [[-7.26, 6.75, 7.02], [-7.26, 9.92, 7.05], [-8.71, 11.14, 7.28], [-7.26, 8.33, 7.86], [-8.71, 8.31, 8.87], [-8.71, 11.17, 9.1], [-10.16, 5.52, 10.06], [-8.71, 8.41, 10.76], [-7.26, 9.57, 10.85], [-7.26, 7.06, 10.95], [-8.71, 8.25, 12.7], [-5.81, 5.72, 12.83], [-7.26, 6.89, 12.87], [-8.71, 9.77, 13.64], [-7.26, 9.72, 14.62], [-7.26, 7.02, 14.73], [-8.71, 6.97, 15.71], [-7.26, 9.84, 16.48], [-8.71, 11.02, 16.52], [-5.81, 8.49, 16.65], [-7.26, 9.67, 18.4], [-7.26, 7.14, 18.53], [-8.71, 8.32, 18.57], [-10.16, 5.59, 19.34], [-8.71, 11.15, 20.32], [-8.71, 8.44, 20.43], [-7.26, 8.39, 21.41], [-8.71, 5.66, 22.18], [-7.26, 6.84, 22.22], [-7.26, 9.92, 22.35], [-8.71, 11.1, 24.08], [-5.8, 8.57, 24.2], [-7.25, 9.74, 24.3], [-8.7, 7.03, 24.97], [-7.26, 6.99, 25.94], [-7.26, 9.84, 26.17], [-5.82, 9.82, 27.2], [-7.28, 6.99, 27.75], [-5.84, 8.23, 28.01], [-5.85, 5.78, 28.01], [-4.35, 6.75, 7.02], [-7.26, 4.31, 7.05], [-8.71, 5.53, 7.28], [-4.35, 8.33, 7.86], [-5.81, 8.31, 8.87], [-8.71, 5.56, 9.1], [-7.26, 5.52, 10.06], [-5.8, 8.41, 10.76], [-7.26, 3.97, 10.85], [-4.35, 7.06, 10.95], [-5.81, 8.25, 12.7], [-2.9, 5.72, 12.83], [-4.35, 6.89, 12.87], [-5.81, 9.77, 13.64], [-7.26, 4.11, 14.62], [-4.35, 7.02, 14.73], [-5.81, 6.97, 15.71], [-7.26, 4.23, 16.48], [-8.71, 5.41, 16.52], [-5.81, 2.88, 16.65], [-7.26, 4.06, 18.4], [-4.35, 7.14, 18.53], [-5.81, 8.32, 18.57], [-7.26, 5.59, 19.34], [-8.71, 5.54, 20.32], [-5.81, 8.44, 20.43], [-4.35, 8.39, 21.41], [-5.81, 5.66, 22.18], [-4.35, 6.84, 22.22], [-7.26, 4.31, 22.35], [-8.71, 5.48, 24.09], [-5.81, 2.95, 24.22], [-7.26, 4.13, 24.31], [-5.78, 7.02, 25.02], [-4.36, 6.99, 26.03], [-7.28, 4.23, 26.16], [-5.82, 4.22, 27.16], [-4.35, 6.99, 27.93], [-2.91, 8.26, 27.99], [-2.9, 5.77, 28.0], [-1.45, 6.75, 7.02], [-4.35, 4.31, 7.05], [-5.81, 5.53, 7.28], [-4.35, 2.72, 7.86], [-2.9, 8.31, 8.87], [-5.8, 5.56, 9.1], [-4.35, 5.52, 10.06], [-2.9, 8.41, 10.76], [-4.35, 3.97, 10.85], [-1.45, 7.06, 10.95], [-2.9, 8.25, 12.7], [-0.0, 5.72, 12.83], [-1.45, 6.89, 12.87], [-5.81, 4.16, 13.64], [-4.35, 4.11, 14.62], [-1.45, 7.02, 14.73], [-2.9, 6.97, 15.71], [-4.35, 4.23, 16.48], [-5.81, 5.41, 16.52], [-2.9, 2.88, 16.65], [-4.35, 4.06, 18.4], [-1.45, 7.14, 18.53], [-2.9, 8.32, 18.57], [-4.35, 5.59, 19.34], [-5.81, 5.54, 20.32], [-5.81, 2.83, 20.43], [-4.35, 2.78, 21.41], [-2.9, 5.66, 22.18], [-1.45, 6.84, 22.22], [-4.35, 4.31, 22.35], [-5.8, 5.49, 24.1], [-2.91, 2.97, 24.2], [-4.36, 4.14, 24.3], [-2.9, 7.02, 25.07], [-1.44, 6.99, 26.02], [-4.36, 4.23, 26.16], [-2.89, 4.22, 27.15], [-1.44, 7.01, 27.92], [-2.86, 2.65, 27.97], [0.05, 5.78, 28.02], [-10.16, 6.75, 7.02], [1.45, 4.31, 7.05], [0.0, 5.53, 7.28], [-10.16, 8.33, 7.86], [0.0, 2.7, 8.87], [0.0, 5.56, 9.1], [1.45, 5.52, 10.06], [0.0, 2.8, 10.76], [1.45, 3.97, 10.85], [-10.16, 7.06, 10.95], [0.0, 2.64, 12.7], [-8.71, 5.72, 12.83], [-10.16, 6.89, 12.87], [0.0, 4.16, 13.64], [1.45, 4.11, 14.62], [-10.16, 7.02, 14.73], [-0.0, 1.36, 15.71], [1.45, 4.23, 16.48], [-0.0, 5.41, 16.52], [-8.71, 8.49, 16.65], [1.45, 4.06, 18.4], [-10.16, 7.14, 18.53], [-0.0, 2.71, 18.57], [1.45, 5.59, 19.34], [-0.0, 5.54, 20.32], [-0.0, 2.83, 20.43], [-10.16, 8.39, 21.41], [0.0, 0.05, 22.18], [-10.16, 6.84, 22.22], [1.45, 4.31, 22.35], [-0.0, 5.5, 24.09], [-8.7, 8.58, 24.18], [1.46, 4.14, 24.3], [-0.0, 1.42, 24.97], [-10.16, 7.0, 25.93], [1.47, 4.24, 26.16], [-8.7, 9.84, 27.2], [-10.16, 7.03, 27.74], [-8.72, 8.23, 27.97], [-8.72, 5.81, 27.99], [-1.45, 1.14, 7.02], [-1.45, 4.31, 7.05], [-2.9, 5.53, 7.28], [-1.45, 2.72, 7.86], [-2.9, 2.7, 8.87], [-2.9, 5.56, 9.1], [-1.45, 5.52, 10.06], [-2.9, 2.8, 10.76], [-1.45, 3.97, 10.85], [-1.45, 1.45, 10.95], [-2.9, 2.64, 12.7], [-0.0, 0.11, 12.83], [-1.45, 1.28, 12.87], [-2.9, 4.16, 13.64], [-1.45, 4.11, 14.62], [-1.45, 1.41, 14.73], [0.0, 6.97, 15.71], [-1.45, 4.23, 16.48], [-2.9, 5.41, 16.52], [-0.0, 2.88, 16.65], [-1.45, 4.06, 18.4], [-1.45, 1.53, 18.53], [-2.9, 2.71, 18.57], [-1.45, 5.59, 19.34], [-2.9, 5.54, 20.32], [-2.9, 2.83, 20.43], [-1.45, 2.78, 21.41], [-0.0, 5.66, 22.18], [-1.45, 1.23, 22.22], [-1.45, 4.31, 22.35], [-2.9, 5.5, 24.1], [0.0, 2.98, 24.18], [-1.45, 4.14, 24.3], [-2.92, 1.42, 25.02], [-1.44, 1.38, 25.95], [-1.44, 4.24, 26.15], [0.01, 4.23, 27.16], [-1.44, 1.43, 27.77], [0.01, 2.65, 27.97], [0.0, 0.22, 28.0], [0.61, 1.93, 46.74], [-7.91, 7.97, 46.25], [-5.3, 8.95, 46.16], [-0.41, 4.57, 45.41], [-10.48, 6.07, 45.46], [-1.25, 2.93, 44.66], [1.31, 4.02, 44.61], [-7.05, 10.2, 44.18], [-8.53, 7.44, 43.19], [-0.1, 1.17, 42.54], [0.22, 5.73, 42.47], [-7.63, 4.59, 41.81], [-9.09, 8.81, 41.8], [-6.82, 6.27, 41.16], [-9.35, 5.22, 41.06], [1.96, 4.56, 40.41], [0.5, 1.74, 39.57], [-7.92, 8.03, 38.91], [-5.37, 9.08, 38.83], [-0.39, 4.57, 38.22], [-10.52, 5.97, 38.21], [-1.21, 2.88, 37.62], [1.35, 3.92, 37.54], [-7.04, 10.19, 36.85], [-8.47, 7.39, 36.08], [-0.07, 1.12, 35.37], [0.26, 5.66, 35.29], [-7.61, 4.54, 34.66], [-9.08, 8.76, 34.73], [-6.73, 6.19, 33.98], [-9.35, 5.15, 33.92], [1.95, 4.51, 33.33], [0.63, 1.72, 32.42], [-7.5, 8.19, 32.15], [-4.99, 9.15, 31.61], [-0.28, 4.34, 31.1], [-10.6, 5.81, 31.15], [-1.28, 2.67, 30.63], [1.46, 3.69, 30.39], [-7.29, 9.84, 29.94], [-5.2, 4.73, 46.74], [-2.1, 5.16, 46.25], [0.51, 6.15, 46.16], [-6.22, 7.37, 45.41], [-4.68, 3.26, 45.46], [-7.06, 5.73, 44.66], [-4.5, 6.82, 44.61], [-1.25, 7.39, 44.18], [-2.73, 4.64, 43.19], [-5.91, 3.97, 42.54], [-5.59, 8.54, 42.47], [-1.83, 1.79, 41.81], [-3.28, 6.0, 41.8], [-1.02, 3.47, 41.16], [-3.54, 2.42, 41.06], [-3.85, 7.36, 40.41], [-5.3, 4.54, 39.57], [-2.11, 5.23, 38.91], [0.43, 6.27, 38.83], [-6.19, 7.38, 38.22], [-4.72, 3.16, 38.21], [-7.02, 5.68, 37.62], [-4.46, 6.73, 37.54], [-1.23, 7.39, 36.85], [-2.67, 4.59, 36.08], [-5.87, 3.92, 35.37], [-5.54, 8.46, 35.29], [-1.8, 1.72, 34.63], [-3.21, 5.95, 34.69], [-0.95, 3.4, 34.0], [-3.53, 2.34, 33.87], [-3.75, 7.32, 33.26], [-5.02, 4.73, 32.09], [-2.02, 5.0, 31.79], [0.54, 6.07, 31.62], [-6.01, 7.52, 31.09], [-4.65, 3.14, 30.97], [-7.22, 6.03, 30.63], [-4.33, 6.94, 29.92], [-1.39, 7.03, 29.83]], "relaxed_positions_A": [[-7.26, 6.75, 7.02], [-7.26, 9.92, 7.05], [-8.71, 11.14, 7.28], [-7.26, 8.33, 7.86], [-8.71, 8.31, 8.87], [-8.71, 11.17, 9.1], [-10.16, 5.52, 10.06], [-8.71, 8.41, 10.76], [-7.26, 9.57, 10.85], [-7.26, 7.06, 10.95], [-8.71, 8.25, 12.7], [-5.81, 5.72, 12.83], [-7.26, 6.89, 12.87], [-8.71, 9.77, 13.64], [-7.26, 9.72, 14.62], [-7.26, 7.02, 14.73], [-8.71, 6.97, 15.71], [-7.26, 9.84, 16.48], [-8.71, 11.02, 16.52], [-5.81, 8.49, 16.65], [-7.26, 9.67, 18.4], [-7.26, 7.14, 18.53], [-8.71, 8.32, 18.57], [-10.16, 5.59, 19.34], [-8.71, 11.15, 20.32], [-8.71, 8.44, 20.43], [-7.26, 8.39, 21.41], [-8.71, 5.66, 22.18], [-7.26, 6.84, 22.22], [-7.26, 9.92, 22.35], [-8.71, 11.09, 24.1], [-5.8, 8.57, 24.22], [-7.26, 9.75, 24.3], [-8.71, 7.02, 24.97], [-7.26, 6.99, 25.94], [-7.26, 9.84, 26.18], [-5.82, 9.81, 27.2], [-7.28, 6.99, 27.74], [-5.83, 8.23, 28.03], [-5.84, 5.77, 28.02], [-4.35, 6.75, 7.02], [-7.26, 4.31, 7.05], [-8.71, 5.53, 7.28], [-4.35, 8.33, 7.86], [-5.81, 8.31, 8.87], [-8.71, 5.56, 9.1], [-7.26, 5.52, 10.06], [-5.8, 8.41, 10.76], [-7.26, 3.97, 10.85], [-4.35, 7.06, 10.95], [-5.81, 8.25, 12.7], [-2.9, 5.72, 12.83], [-4.35, 6.89, 12.87], [-5.81, 9.77, 13.64], [-7.26, 4.11, 14.62], [-4.35, 7.02, 14.73], [-5.81, 6.97, 15.71], [-7.26, 4.23, 16.48], [-8.71, 5.41, 16.52], [-5.81, 2.88, 16.65], [-7.26, 4.06, 18.4], [-4.35, 7.14, 18.53], [-5.81, 8.32, 18.57], [-7.26, 5.59, 19.34], [-8.71, 5.54, 20.32], [-5.81, 8.44, 20.43], [-4.35, 8.39, 21.41], [-5.81, 5.66, 22.18], [-4.35, 6.84, 22.22], [-7.26, 4.31, 22.35], [-8.71, 5.48, 24.1], [-5.81, 2.96, 24.24], [-7.26, 4.13, 24.3], [-5.79, 7.02, 25.01], [-4.36, 6.98, 26.01], [-7.28, 4.23, 26.18], [-5.82, 4.21, 27.17], [-4.35, 6.99, 27.87], [-2.92, 8.26, 28.01], [-2.91, 5.76, 28.03], [-1.45, 6.75, 7.02], [-4.35, 4.31, 7.05], [-5.81, 5.53, 7.28], [-4.35, 2.72, 7.86], [-2.9, 8.31, 8.87], [-5.8, 5.56, 9.1], [-4.35, 5.52, 10.06], [-2.9, 8.41, 10.76], [-4.35, 3.97, 10.85], [-1.45, 7.06, 10.95], [-2.9, 8.25, 12.7], [0.0, 5.72, 12.83], [-1.45, 6.89, 12.87], [-5.81, 4.16, 13.64], [-4.35, 4.11, 14.62], [-1.45, 7.02, 14.73], [-2.9, 6.97, 15.71], [-4.35, 4.23, 16.48], [-5.81, 5.41, 16.52], [-2.9, 2.88, 16.65], [-4.35, 4.06, 18.4], [-1.45, 7.14, 18.53], [-2.9, 8.32, 18.57], [-4.35, 5.59, 19.34], [-5.81, 5.54, 20.32], [-5.81, 2.83, 20.43], [-4.35, 2.78, 21.41], [-2.9, 5.66, 22.18], [-1.45, 6.84, 22.22], [-4.35, 4.31, 22.35], [-5.8, 5.48, 24.11], [-2.91, 2.97, 24.23], [-4.36, 4.14, 24.29], [-2.9, 7.02, 25.06], [-1.44, 6.98, 26.03], [-4.36, 4.23, 26.17], [-2.9, 4.21, 27.16], [-1.45, 7.01, 27.9], [-2.87, 2.65, 28.0], [0.04, 5.77, 28.05], [-10.16, 6.75, 7.02], [1.45, 4.31, 7.05], [0.0, 5.53, 7.28], [-10.16, 8.33, 7.86], [0.0, 2.7, 8.87], [0.0, 5.56, 9.1], [1.45, 5.52, 10.06], [0.0, 2.8, 10.76], [1.45, 3.97, 10.85], [-10.16, 7.06, 10.95], [0.0, 2.64, 12.7], [-8.71, 5.72, 12.83], [-10.16, 6.89, 12.87], [0.0, 4.16, 13.64], [1.45, 4.11, 14.62], [-10.16, 7.02, 14.73], [0.0, 1.36, 15.71], [1.45, 4.23, 16.48], [0.0, 5.41, 16.52], [-8.71, 8.49, 16.65], [1.45, 4.06, 18.4], [-10.16, 7.14, 18.53], [0.0, 2.71, 18.57], [1.45, 5.59, 19.34], [0.0, 5.54, 20.32], [0.0, 2.83, 20.43], [-10.16, 8.39, 21.41], [0.0, 0.05, 22.18], [-10.16, 6.84, 22.22], [1.45, 4.31, 22.35], [-0.0, 5.49, 24.11], [-8.71, 8.58, 24.21], [1.45, 4.14, 24.29], [-0.01, 1.42, 24.98], [-10.16, 6.99, 25.94], [1.47, 4.24, 26.17], [-8.71, 9.83, 27.21], [-10.16, 7.03, 27.74], [-8.71, 8.23, 27.99], [-8.72, 5.8, 28.02], [-1.45, 1.14, 7.02], [-1.45, 4.31, 7.05], [-2.9, 5.53, 7.28], [-1.45, 2.72, 7.86], [-2.9, 2.7, 8.87], [-2.9, 5.56, 9.1], [-1.45, 5.52, 10.06], [-2.9, 2.8, 10.76], [-1.45, 3.97, 10.85], [-1.45, 1.45, 10.95], [-2.9, 2.64, 12.7], [0.0, 0.11, 12.83], [-1.45, 1.28, 12.87], [-2.9, 4.16, 13.64], [-1.45, 4.11, 14.62], [-1.45, 1.41, 14.73], [0.0, 6.97, 15.71], [-1.45, 4.23, 16.48], [-2.9, 5.41, 16.52], [0.0, 2.88, 16.65], [-1.45, 4.06, 18.4], [-1.45, 1.53, 18.53], [-2.9, 2.71, 18.57], [-1.45, 5.59, 19.34], [-2.9, 5.54, 20.32], [-2.9, 2.83, 20.43], [-1.45, 2.78, 21.41], [0.0, 5.66, 22.18], [-1.45, 1.23, 22.22], [-1.45, 4.31, 22.35], [-2.9, 5.49, 24.12], [0.0, 2.98, 24.21], [-1.45, 4.14, 24.29], [-2.92, 1.42, 25.03], [-1.45, 1.38, 25.96], [-1.44, 4.24, 26.16], [0.01, 4.23, 27.16], [-1.45, 1.42, 27.78], [0.01, 2.65, 28.0], [0.0, 0.21, 28.04], [0.62, 1.9, 46.72], [-7.9, 7.94, 46.23], [-5.29, 8.92, 46.14], [-0.4, 4.54, 45.39], [-10.47, 6.04, 45.44], [-1.24, 2.9, 44.64], [1.32, 3.99, 44.59], [-7.04, 10.17, 44.16], [-8.52, 7.41, 43.17], [-0.09, 1.14, 42.52], [0.23, 5.7, 42.45], [-7.62, 4.56, 41.79], [-9.08, 8.78, 41.78], [-6.81, 6.25, 41.13], [-9.34, 5.19, 41.04], [1.97, 4.53, 40.39], [0.51, 1.71, 39.55], [-7.91, 8.0, 38.89], [-5.36, 9.05, 38.81], [-0.38, 4.54, 38.2], [-10.51, 5.94, 38.19], [-1.2, 2.85, 37.6], [1.36, 3.9, 37.51], [-7.03, 10.17, 36.83], [-8.46, 7.36, 36.06], [-0.06, 1.09, 35.35], [0.27, 5.63, 35.27], [-7.6, 4.51, 34.67], [-9.07, 8.74, 34.71], [-6.72, 6.15, 34.06], [-9.31, 5.19, 33.98], [1.96, 4.5, 33.36], [0.64, 1.74, 32.46], [-7.38, 8.23, 32.25], [-4.95, 9.16, 31.62], [-0.33, 4.34, 31.11], [-10.59, 5.82, 31.18], [-1.26, 2.67, 30.68], [1.41, 3.73, 30.43], [-7.28, 9.87, 30.0], [-5.19, 4.71, 46.72], [-2.09, 5.14, 46.23], [0.52, 6.12, 46.14], [-6.21, 7.35, 45.39], [-4.66, 3.24, 45.44], [-7.05, 5.71, 44.64], [-4.49, 6.8, 44.59], [-1.24, 7.37, 44.16], [-2.72, 4.61, 43.17], [-5.9, 3.95, 42.52], [-5.58, 8.51, 42.45], [-1.82, 1.76, 41.79], [-3.27, 5.97, 41.78], [-1.0, 3.44, 41.13], [-3.53, 2.39, 41.04], [-3.84, 7.33, 40.39], [-5.29, 4.52, 39.55], [-2.1, 5.2, 38.89], [0.44, 6.25, 38.81], [-6.18, 7.35, 38.2], [-4.71, 3.13, 38.19], [-7.01, 5.65, 37.6], [-4.45, 6.7, 37.51], [-1.22, 7.36, 36.83], [-2.66, 4.56, 36.06], [-5.86, 3.9, 35.35], [-5.53, 8.44, 35.27], [-1.79, 1.69, 34.65], [-3.18, 5.93, 34.67], [-0.95, 3.37, 34.07], [-3.49, 2.35, 33.92], [-3.68, 7.32, 33.3], [-4.98, 4.74, 32.14], [-2.04, 5.02, 31.82], [0.48, 6.06, 31.63], [-5.95, 7.54, 31.12], [-4.65, 3.17, 30.97], [-7.14, 6.04, 30.73], [-4.35, 6.91, 30.02], [-1.43, 7.05, 29.88]], "largest_force_eV_per_A": 0.073}, "notes_on_the_results": {"warnings": ["XeF₃ relaxed to a volume 11% under that of the measured structure from which it started.", "This crystal is an adduct of XeF₂ and XeF₄ molecules, and has no trivalent xenon."]}, "run_times": ["structure search with the learned potential PET-MAD and D3 (280 atoms): 1,079 s on 16 vCPUs (AMD EPYC).", "r²SCAN+rVV10 potentials and edges of a bulk crystal in our DFT code, 2 runs (10 to 16 atoms): 5 to 9 s each on 16 vCPUs (AMD EPYC, Intel Xeon).", "HSE06 band edges of a bulk crystal in our DFT code, 2 runs (10 to 16 atoms): 10 to 27 s each on 16 vCPUs (AMD EPYC, Intel Xeon).", "r²SCAN+rVV10 relaxation of a slab in our DFT code, 3 runs (80 to 280 atoms): 162 to 1,297 s each on 16 vCPUs (Intel Xeon).", "r²SCAN+rVV10 single point of a slab in our DFT code, 3 runs (80 to 280 atoms): 47 to 220 s each on 16 vCPUs (Intel Xeon)."]}